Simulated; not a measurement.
{"formula": "PtAu2F8", "space_group": "P-1", "property": "infrared spectrum", "method": {"name": "r²SCAN+rVV10, from the harmonic vibrations at Γ and the Born charges, with the response to a field in r²SCAN", "program": "dft", "known_error": "In our tests of r²SCAN on 200 measured infrared and Raman lines of 41 crystals, half of the frequencies were within 1.6% and nine in ten within 7%, soft ones worst, but no intensity was compared with a measurement."}, "notes": ["By symmetry, the optical modes are 15Ag, seen in Raman spectra alone; and 15Au, seen in infrared spectra alone.", "Only a few kinds of bond are examined in naming a mode's motion, so it may also stretch others.", "The lines are at their harmonic, transverse frequencies. Stability away from Γ wasn't calculated. Intensities are areas, averaged over directions and for a mole of the formula as it's written. A relative one has the largest as 100, and is null where symmetry forbids the line. Only the main shares of the kinetic energy are given.", "The values leave out spin–orbit coupling."], "caution": "The crystal's structure or ground state is in some doubt; see the notes after the results.", "structure": {"cell": {"a": 5.386, "b": 5.648, "c": 6.161, "alpha": 82.35, "beta": 76.6, "gamma": 56.22}, "sites": [["Pt", "1a", 0, 0, 0], ["Au", "2i", 0.2531, 0.5163, 0.5904], ["F", "2i", 0.1634, 0.93, 0.2663], ["F", "2i", 0.2153, 0.4015, 0.32], ["F", "2i", 0.2862, 0.614, 0.8807], ["F", "2i", 0.2661, 0.1193, 0.8391]], "relaxed_in": "r²SCAN+rVV10", "starting_structure": "a calculated one from the Alexandria database"}, "values": {"infrared_active_lines": 15, "strongest_line_cm-1": null}, "ground_state": {"method": "r²SCAN+rVV10", "program": "dft", "energy_above_hull_meV_per_atom": 46, "magnetic_order": "none"}, "notes_on_the_results": {"notes": ["In r²SCAN+rVV10 the least direct gap is only 0.30 eV, just under our limit of 0.3 eV, below which the response to a field may not be converged. So the spectrum's numbers are only as calculated, and none but the number of lines counts as a value.", "The Born charges, as means over directions and each element's atoms, are 3.10 for Pt, 2.82 for Au and −1.09 for F. A line's dipole needn't follow from the mean Born charges, since their principal values run from 2.09 to 3.90 for Pt, from 1.66 to 4.41 for Au and from −3.57 to −0.09 for F.", "The highest longitudinal wave lies at 612 cm⁻¹.", "The remaining notes are on the crystal's structure and ground state.", "In r²SCAN+rVV10, a gap as narrow as this crystal's is often half the real one, or less."]}, "run_times": {"this_property": ["r²SCAN+rVV10 finite-difference Γ-point phonons with their ground state (11 atoms, 252 k-points): 3.2 min on 16 vCPUs (AMD EPYC).", "r²SCAN DFPT permittivity and Born charges with their ground state (11 atoms, 252 k-points, further k-points of its own for the field's response): 4.5 min on 16 vCPUs (AMD EPYC).", "Together these used 2.1 vCPU-hours."]}}